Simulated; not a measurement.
{"formula": "NiSb2F8", "space_group": "C2/c", "property": "surface energy and band edges", "of": {"face": "(0 0 1)", "termination": "F, with F at 1.60 Å beneath it as cut"}, "method": {"name": "r²SCAN+U (U = 2.4 eV on Ni) on a slab, with HSE06 for the band edges that are marked so", "program": "dft", "known_error": "Magnets with a gap are untested, and on ten faces of other crystals ionisation energies were on average 0.8 eV too low in r²SCAN and 0.4 eV off in HSE06, and up to 1.7 and 1.1 too low. No slab in those tests had a U."}, "notes": ["The slab was started in the crystal's magnetic order, and no other was tried at the face.", "The band edges are the crystal's own, and leave out the face's states in the gap.", "The moments are sizes, for each element's outermost atoms, however deep those lie. Each is within a sphere whose radius is about 0.4 of its atom's shortest bond, so a change in that bond at the face changes the value by that alone.", "The cut isn't flat, but goes round some atoms.", "The cut breaks 4.3 Ni–F (2.05 Å) bonds per nm², for the two new faces together.", "With a U, the d or f electrons at a face may have several states, and no other was sought.", "The slab is bare and stoichiometric. A learned potential (PET-OMat) chose its cut and starting positions, from which r²SCAN+U relaxed it, with its middle held. A reconstruction may have been missed.", "The values leave out spin–orbit coupling.", "The remaining notes are on the crystal's structure and ground state.", "In our tests on five chlorides and bromides, the gap in r²SCAN with a U was up to 1.5 eV too narrow. We have tested no fluoride, whose gap may be several eV too narrow.", "r²SCAN+U can choose the wrong magnetic order, or give one to a crystal that really has none."], "caution": "Some of these results are doubtful; see the notes after them.", "values": {"surface_energy_J_per_m2": 0.27, "ionisation_energy_eV": 8.08, "electron_affinity_eV": 3.33, "ionisation_energy_hse06_eV": 8.64, "electron_affinity_hse06_eV": 2.87, "gap_at_face_eV": 4.0, "empty_surface_states_below_conduction_bottom_eV": 0.76, "tensile_surface_stress_averaged_over_directions_N_per_m": 0.0, "outer_atoms_move_out_from_slab_middle_A": {"F": -0.51}, "moment_within_spheres_of_topmost_atoms_μB": {"Ni": 1.72}, "their_moment_within_spheres_in_the_crystal_μB": {"Ni": 1.75}}, "structure": {"cell": {"a": 11.448, "b": 8.098, "c": 9.569, "beta": 121.41}, "sites": [["Ni", "4e", 0, 0.1654, 0.25], ["Sb", "8f", 0.2243, 0.0486, 0.6448], ["F", "8f", 0.0856, 0.145, 0.1165], ["F", "8f", 0.1306, 0.3371, 0.3963], ["F", "8f", 0.1418, 0.0029, 0.9082], ["F", "8f", 0.1519, 0.3688, 0.7866]], "relaxed_in": "r²SCAN+U (U = 2.4 eV on Ni)", "starting_structure": "a calculated one from the Alexandria database", "slab": {"atoms": 66, "thickness_A": 24.5, "surface_cell": {"a": 7.01, "b": 7.01, "gamma": 109.5}}}, "ground_state": {"method": "r²SCAN+U", "program": "dft", "energy_above_hull_meV_per_atom": 62, "magnetic_order": "antiferromagnetic"}, "notes_on_the_results": {"notes": ["Relaxing moves F atoms by up to 1.2 Å, so the values are of a face that has rearranged, and may no longer end as it was cut.", "Another cut of this face, which the learned potential puts about as low or lower, wasn't calculated to the end or failed a check."]}, "run_times": {"this_property": ["The learned potential PET-OMat, first guess at the structure, which DFT may not use (22 atoms): 9 s on 4 vCPUs (AMD EPYC).", "The learned potential PET-OMat, screening and relaxations of candidate slabs, 4 runs: from 1.7 min (at most 96 atoms, 1 face) to 8.1 min (at most 96 atoms, 13 faces) on 16 vCPUs, summing to 19 min.", "r²SCAN+U relaxation in a fixed cell, 7 runs (spin-polarised, cell with vacuum): from 93 s (44 atoms, 6 k-points, 7 steps) to 3.6 min (66 atoms, 9 k-points, 7 steps) on 16 vCPUs, summing to 18 min.", "r²SCAN+U single point, 12 runs (spin-polarised): from 22 s (44 atoms, 4 k-points, cell with vacuum) to 2.7 min (66 atoms, 9 k-points, cell with vacuum) on 16 vCPUs, summing to 14 min.", "r²SCAN+U single point (22 atoms, 3×3×3 k-mesh, spin-polarised): 42 s on 4 vCPUs (Intel Xeon).", "r²SCAN+U single point with band energies, 3 runs (66 atoms, 9 k-points, spin-polarised, cell with vacuum): from 4.6 min to 7.5 min (both of those: bands at 17 k-points) on 16 vCPUs (Intel Xeon), summing to 17 min.", "r²SCAN+U single point with band energies, 2 runs (22 atoms, bands at 1 k-point, spin-polarised): 27 s (16 k-points) and 31 s (18 k-points) on 4 vCPUs (Intel Xeon).", "HSE06 single point with band energies (22 atoms, 16 k-points, bands at 3 k-points, spin-polarised): 95 s on 16 vCPUs (Intel Xeon).", "HSE06 single point, 3 runs (44 atoms, 4 k-points, spin-polarised, cell with vacuum): 2.4 to 2.7 min each on 16 vCPUs (Intel Xeon), summing to 7.6 min.", "Together these used 21 vCPU-hours.", "These runs were for 4 cuts of its faces together."]}}